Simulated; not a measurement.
{"formula": "InAlP2", "space_group": "P-4m2", "property": "a dopant's or impurity's charge states, levels and formation energy", "of": {"defect": "Gd on Al's site"}, "series": ["Guests on Al's site in InAlP2 (P-4m2)", "Gd on Al's site in different crystals"], "results": {"r²SCAN": {"method": {"name": "r²SCAN supercell at one k-point, searched from several starting structures in PBEsol, corrected for its size, and set against HSE06's band edges, with the energies of the states that are stable or nearly so from a larger supercell of 96 atoms, with the 4f electrons of Gd held in the core, as many as Gd³⁺ has", "program": "VASP 6.6.1 for the supercells and the alignment of the band edges, and our DFT code for the host's permittivities, gap in HSE06 and competing phases, with our own scripts for the search, the relaxations and the size correction", "known_error": "As it's run here, against 16 measured levels of s and p elements on a site (12 in Si or Ge), this method was 0.09 eV off on average, or 7% of the gap (34% at worst), where guessing mid-gap is 31% off. That passed our mark. It gave no value for 2 more. The tests of the method as it's run here weren't blind: the calculation, and our rules for which values count, were refined after results on those cases had been seen, though nothing was fitted to them. Any level at which the 4f shell of Gd gains or loses an electron is missing, and so is any charge that needs one. Formation energies were checked only for 8 interstitial 3d metals in Si, and were 0.43 eV (16%) from measured ones on average, and mostly too low.", "formation_energies": "They are VASP's, all raised by 0.06 eV, which is our DFT code's difference from it on single points at a charge of 0, each with its own elements. That is because VASP's PAW files here are lighter."}, "values": {"host_band_gap_in_HSE06_eV": 2.27, "stable_charges": [0], "transition_levels": [], "formation_energy_with_fermi_level_at_valence_band_top_eV": {"+1": 2.22, "0": 1.82}, "formation_energy_with_fermi_level_in_mid_gap_eV": 1.82, "growth_for_these_energies": {"favours_the_defect": "most", "chemical_potentials_from_elements_at_0_K_eV": {"Gd": -3.63, "Al": -1.43}, "in_equilibrium_with": ["the phases into which the crystal would decompose, in its place", "solid AlP from the Materials Project", "solid GdP from the Materials Project"]}}, "bader_charges": {"method": "Bader's partition of r²SCAN's density in our DFT code, on VASP's structures and spins, in units of e. They are usually much smaller than formal charges.", "by_the_cell's_charge": {"0": {"guest": 1.73, "atom_that_it_replaces": 2.2, "nearest_neighbours": [{"element": "P", "count": 4, "mean_charge": -1.48, "in_the_perfect_crystal": -1.58}]}}}, "second_code": {"method": "Our DFT code repeated the stable states in r²SCAN as single points on VASP's structures and spins, with its own PAW files and its own energies of the elements. It then searched each for a lower electronic state, with the spin free and the atoms held. The structures, the band edges, any change in a larger supercell and any hydrogen-like estimate are taken from the first calculation, so those aren't checked.", "formation_energy_from_the_elements_in_mid_gap": {"VASP_eV": -0.44, "dft_eV": -0.37, "difference_as_percent": 14.8}, "search_by_charge": {"0": "It found no state more than 0.05 eV lower."}}}, "HSE06": {"method": {"name": "HSE06 supercell at one k-point, with the atoms relaxed from where r²SCAN left them after a search in PBEsol, and corrected for its size, with r²SCAN's changes of energy in a larger supercell of 96 atoms, with the 4f electrons of Gd held in the core, as many as Gd³⁺ has", "program": "Our DFT code, after the semilocal runs in VASP 6.6.1, with our own scripts for the search, the relaxations and the size correction", "known_error": "As it's run here, against 18 measured levels of s and p elements on a site (13 in Si or Ge), this method was 0.08 eV off on average, or 9% of the gap (36% at worst), and mostly too high, where guessing mid-gap is 32% off. That passed our mark. The tests of the method as it's run here weren't blind: the calculation, and our rules for which values count, were refined after results on those cases had been seen, though nothing was fitted to them. Any level at which the 4f shell of Gd gains or loses an electron is missing, and so is any charge that needs one."}, "values": {"host_band_gap_eV": 2.27, "stable_charges": [0], "transition_levels": []}}, "DD-RSH-CAM": {"method": {"name": "DD-RSH-CAM supercell at one k-point, with the atoms relaxed from where r²SCAN left them after a search in PBEsol, and corrected for its size, with r²SCAN's changes of energy in a larger supercell of 96 atoms, with the 4f electrons of Gd held in the core, as many as Gd³⁺ has", "program": "Our DFT code, after the semilocal runs in VASP 6.6.1, with our own scripts for the search, the relaxations and the size correction", "known_error": "As it's run here, against 16 measured levels of s and p elements on a site (13 in Si or Ge), this method was 0.10 eV off on average, or 10% of the gap (42% at worst), and mostly too high, where guessing mid-gap is 31% off. That passed our mark. It gave no value for 2 more. The tests of the method as it's run here weren't blind: the calculation, and our rules for which values count, were refined after results on those cases had been seen, though nothing was fitted to them. Any level at which the 4f shell of Gd gains or loses an electron is missing, and so is any charge that needs one."}, "values": {"host_band_gap_eV": 2.37, "stable_charges": [0], "transition_levels": []}}}, "agreement": "The functionals r²SCAN, HSE06 and DD-RSH-CAM agree that this defect stays neutral, with no donor or acceptor level. These results aren't independent: the hybrids start from r²SCAN's structures and spins, or from each other's, and try no other charge, and r²SCAN takes HSE06's band edges.", "formation_energy_from_the_elements_in_mid_gap": {"about": "The guest comes from its element at 0 K, and any atom that it replaces returns to its own, so no compound limits their chemical potentials. The Fermi level is in the middle of HSE06's gap, and each method has its own lowest charge there. The elements have r²SCAN's structures and magnetic orders in each method, but for weak moments and moves worth under 0.05 eV, and any change that r²SCAN found in a larger supercell is added in each. Unless it's noted otherwise, the r²SCAN and rev-vdW-DF2 values are VASP's, shifted by our DFT code's difference from it on single points in r²SCAN. The HSE06 value comes from the same code and supercells as its levels, with no dispersion forces. The rev-vdW-DF2 value comes from single points in VASP on r²SCAN's structures and spins, at each charge within 0.5 eV of the lowest in r²SCAN. HSE06's and rev-vdW-DF2's formation energies haven't been checked against measurements. The 4f electrons of Gd are held in the core, in the metal too, which may move all these values alike by some tenths of an eV.", "r²SCAN": {"program": "VASP, shifted towards our DFT code", "charge": 0, "energy_eV": -0.37}, "HSE06": {"program": "our DFT code", "charge": 0, "energy_eV": -0.35, "by_charge_with_fermi_level_at_valence_band_top_eV": {"0": -0.35}}, "rev-vdW-DF2": {"program": "VASP, shifted towards our DFT code", "charge": 0, "energy_eV": -0.01}, "agreement": {"on_the_sign": "too near zero to tell", "spread_eV": 0.36, "spread_as_percent_of_the_mean_size": 148}}, "explaining_quantities": {"about": "These are for the first supercell, and the charges that came out stable, except those whose energy is only an estimate. Each functional relaxes from the last one's structure, and stops once it's predicted to gain under 8 meV more (16 in r²SCAN, after its first step), so distances may be a few hundredths of an Å off its own minimum, or still the last one's. One k-point can split bonds that should be equal, by as much as 6% for a soft centre in a narrow gap, and so a splitting of that size doesn't show a real distortion. A guest's move off its site may be false too. Orbitals are Kohn–Sham ones at the supercell's one k-point, which misses the band edges, and count from that functional's own valence-band top with no correction for the cell's charge, so they aren't transition levels. The nearest atoms needn't all be bonded.", "host_band_edges_on_r²SCAN's_structure_with_the_mean_potentials_aligned": {"r²SCAN": {"valence_band_top_eV": 0.0, "conduction_band_bottom_eV": 1.92}, "HSE06": {"valence_band_top_eV": -0.27, "conduction_band_bottom_eV": 2.0}}, "host_static_permittivity_in_r²SCAN_principal_values": [10.9, 10.9, 11.0], "r²SCAN": {"moments_and_shares": "within VASP's atomic spheres", "nearest_atoms_of_the_replaced_atom_Å": {"P": [2.39, 2.39, 2.39, 2.39]}, "by_charge": {"0": {"no_atom_moved_in_this_functional": true, "nearest_atoms_Å": {"P": [2.67, 2.68, 2.68, 2.68]}, "guest_off_its_site_Å": 0.02, "largest_move_of_a_host_atom_Å": 0.3, "the_cell's_moment_μB": 0, "highest_filled_orbital": {"eV": -0.34, "percent_on_the_guest": 9}, "lowest_empty_orbital": {"eV": 2.19, "percent_on_the_guest": 8}}}}, "HSE06": {"moments_and_shares": "Hirshfeld's and Voronoi's, in our DFT code", "nearest_atoms_of_the_replaced_atom_Å": {"P": [2.39, 2.39, 2.39, 2.39]}, "by_charge": {"0": {"nearest_atoms_Å": {"P": [2.7, 2.7, 2.7, 2.71]}, "guest_off_its_site_Å": 0.02, "largest_move_of_a_host_atom_Å": 0.32, "the_cell's_moment_μB": 0, "highest_filled_orbital": {"eV": -0.39, "percent_on_the_guest": 3}, "lowest_empty_orbital": {"eV": 2.57, "percent_on_the_guest": 3}}}}, "DD-RSH-CAM": {"moments_and_shares": "Hirshfeld's and Voronoi's, in our DFT code", "nearest_atoms_of_the_replaced_atom_Å": {"P": [2.39, 2.39, 2.39, 2.39]}, "by_charge": {"0": {"nearest_atoms_Å": {"P": [2.71, 2.71, 2.71, 2.71]}, "guest_off_its_site_Å": 0.02, "largest_move_of_a_host_atom_Å": 0.34, "the_cell's_moment_μB": 0, "highest_filled_orbital": {"eV": -0.38, "percent_on_the_guest": 3}, "lowest_empty_orbital": {"eV": 2.69, "percent_on_the_guest": 3}}}}}, "structure": {"host": {"relaxed_in": "r²SCAN", "relaxed_by": "our DFT code", "cell": {"a": 4.016, "c": 5.694}, "sites": [["In", "1a", 0, 0, 0], ["Al", "1c", 0.5, 0.5, 0.5], ["P", "2g", 0, 0.5, 0.2724]], "starting_structure": "a calculated one, made by putting other elements into a structure from the Materials Project or the Crystallography Open Database and relaxing it with the learned potential PET-OMat"}, "defect_in_r²SCAN": {"supercell_vectors_Å": [[-4.016, -8.033, -5.694], [4.016, -8.033, 5.694], [-8.033, 4.016, 5.694]], "the_16_nearest_atoms_from_the_guest_by_charge_Å": {"0": [["P", 0.0, -2.24, 1.47], ["P", 0.0, 2.25, 1.45], ["P", -2.25, 0.02, -1.45], ["P", 2.26, 0.03, -1.44], ["Al", 0.02, -4.06, 0.01], ["In", 2.04, -2.02, -2.9], ["Al", -0.03, 4.08, 0.0], ["In", 2.06, -2.03, 2.89], ["In", -2.05, -2.02, 2.9], ["In", -2.06, -2.03, -2.91], ["In", 2.04, 2.07, 2.9], ["In", -2.06, 2.06, 2.89], ["In", 2.04, 2.07, -2.9], ["Al", 4.11, 0.04, 0.01], ["In", -2.05, 2.05, -2.91], ["Al", -4.12, 0.0, -0.04]]}}}, "notes": {"on all the methods": ["Charges from +2 to −2 were calculated, in a supercell of 48 atoms whose images lie 10.6 Å apart. There, at one mean-value k-point, away from Γ, VASP relaxed 32 defect structures with PBEsol, and then, with r²SCAN, the best at each charge that the defect held. A relaxation stops, often at its first step in the second functional, once it is predicted to gain under 4 meV more in the first or 8 meV in the second (16 after its first step), and that gain is counted. One that runs out of steps may have up to 50 meV left. The size correction (after Kumagai and Oba) uses a static permittivity of 10.9 to 11.0 by axis. Of the structures in PBEsol, 16 began from random distortions, at charges of +1 and 0, and seven of these came to no usable end. Where PBEsol left other forms near the best there, the lowest few were relaxed in r²SCAN too. That stage found no clearly lower state that is counted.", "The 4f electrons of Gd are held in the core, so any band edge, level or trapping that they would bring is left out.", "An electron that might trap itself beside it wasn't sought.", "Only the nearest neighbours are listed, so longer bonds may be left out.", "Every value leaves out spin–orbit coupling, which in r²SCAN narrows the host's gap by 0.05 eV (3%).", "The host was relaxed with its symmetry kept. On a coarser k-mesh that both codes took, VASP's gap with the supercell's PAW files differs from our DFT code's in HSE06 by +0.003 eV (+0.1%), and in DD-RSH-CAM by +0.011 eV (+0.5%).", "DD-RSH-CAM's share of exact exchange comes from the electronic permittivity in r²SCAN, and wasn't made self-consistent. Fitted to the screening in the random-phase approximation on r²SCAN's bands, its inverse range is 1.22 Å⁻¹.", "The search can still miss a lower structure. In 91 settled defects of a random sample, twelve further random starting structures at each charge that they held lowered the least energy at some Fermi level by over 0.1 eV in 11, in r²SCAN's first supercell. The median of those falls was 0.4 eV (17% of the gap), and the largest 1.9 eV. Counting unstable charges too, 27 of 424 states fell by over 0.1 eV. This record's values include no such further random structures.", "To scale any error here, 0.1 eV is 4.4% of this crystal's gap in HSE06. The tests and other runs of ours that the methods' notes cite mostly used earlier builds of the programs."], "on r²SCAN": ["Aligned by the mean electrostatic potential, HSE06's valence-band top lies 0.27 eV below r²SCAN's, and its conduction-band bottom 0.08 eV above r²SCAN's, whose gap is 1.92 eV with the supercell's settings. Unless it is said below, a deep level stays put while those edges move, so its depth changes by that edge's shift.", "With r²SCAN, VASP also relaxed the states that are stable or nearly so in a larger supercell, of 96 atoms whose images lie 13.9 Å apart, and corrected them likewise. That changed their energies by +0.05 eV at 0. The results include those changes, while the structures are the first cell's. Any other charge takes the change of the nearest one that was repeated. Counting from the valence-band top, the first cell alone gave no level in the gap.", "The defect is neutral at every Fermi level, with no level in the gap. No positive state was found to be stable in the gap (though the crossing (+1/0) lies only 0.40 eV inside the valence band).", "At a charge of 0, it has 4 P at 2.68 Å, where Al had 4 P at 2.39 Å.", "These energies put the crystal 14 meV per atom above its competing phases of other formulas, which is within the functional's error, so it is taken as level with them, which narrows the chemical potentials' range or fixes them.", "With the Fermi level at the valence-band top, the formation energy is 2.88 eV at a charge of +2. By these runs that charge is never stable, and in a larger cell the defect may not keep it.", "The supercell's shape and volume were held, and the strain around this Gd reaches its images, so the formation energies may be too high or too low.", "At a charge of +1, where it isn't stable, the last carriers may be the band's own, which only so small a cell holds near the defect.", "The chemical potentials rest on energies at 0 K in r²SCAN, by our DFT code, of the elements, the host and any competing phases, each relaxed within its symmetry and searched for lower magnetic states in small cells. Those phases were picked from lists of known and predicted crystals by earlier calculations and learned potentials' estimates, so one may have been missed. Unmeasured cells that seem to be only the host with a little of the guest weren't counted.", "The formation energy depends only on the difference between the two chemical potentials, and other pairs may give the same.", "In our DFT code's runs too the 4f electrons of Gd were held in the core, which can put a potential that is counted from the metal some tenths of an eV off."], "on HSE06": ["Our DFT code then relaxed the perfect cell and three of the defect's structures in HSE06, on the same lattice. The perfect cell's atoms hardly moved. The valence-band top and the gap of 2.27 eV are HSE06's by our DFT code for the crystal's own cell, whose atoms were relaxed likewise, but on a k-mesh and with its symmetry kept. That hardly changed the gap.", "At each structure's end our DFT code searched for a lower electronic state, with the net spin free. The atoms were held in that search, so it can miss a state that is lower only once they have moved. For the states that count it found none more than 0.03 eV lower.", "With r²SCAN, VASP also relaxed the states that are stable or nearly so in a larger supercell, of 96 atoms whose images lie 13.9 Å apart, and corrected them likewise. That changed their energies by +0.05 eV at 0. HSE06 wasn't run in that cell, and its energies at those charges are given the same changes. Any other charge takes the change of the nearest one that was repeated.", "The defect is neutral at every Fermi level, with no level found in the gap. No positive state was found to be stable in the gap (though the crossing (+2/0) lies only 0.46 eV inside the valence band). No negative state was found to be stable in the gap.", "Counting from the valence-band top, the study from r²SCAN's energies, in the same gap, has no level in the gap.", "At a charge of 0, it has 4 P at 2.70 Å, where Al had 4 P at 2.39 Å.", "In HSE06 some of the charge is in a band at a charge of +1, so that state is left out.", "The defect's own relaxation in HSE06 gained 0.01 eV at +2 and 0.01 eV at 0."], "on DD-RSH-CAM": ["Our DFT code then relaxed the perfect cell and three of the defect's structures in DD-RSH-CAM, on the same lattice. The perfect cell's atoms moved by up to 0.01 Å, which gained 0.00 eV, and the defect's structures were given the same moves beforehand. The valence-band top and the gap of 2.38 eV are DD-RSH-CAM's by our DFT code for the crystal's own cell, whose atoms were relaxed likewise, but on a k-mesh and with its symmetry kept. That hardly changed the gap. DD-RSH-CAM's share of exact exchange falls from 100% at short range to 12% at long range, which is the inverse of the crystal's electronic permittivity, and is half way between at 0.4 Å.", "At each structure's end our DFT code searched for a lower electronic state, with the net spin free. The atoms were held in that search, so it can miss a state that is lower only once they have moved. For the states that count it found none more than 0.03 eV lower.", "With r²SCAN, VASP also relaxed the states that are stable or nearly so in a larger supercell, of 96 atoms whose images lie 13.9 Å apart, and corrected them likewise. That changed their energies by +0.05 eV at 0. DD-RSH-CAM wasn't run in that cell, and its energies at those charges are given the same changes. Any other charge takes the change of the nearest one that was repeated.", "The defect is neutral at every Fermi level, with no level found in the gap. No positive state was found to be stable in the gap (though the crossing (+2/0) lies only 0.35 eV inside the valence band). No negative state was found to be stable in the gap.", "Counting from the valence-band top, the study from r²SCAN's energies, in HSE06's gap of 2.3 eV, has no level in the gap.", "At a charge of 0, it has 4 P at 2.71 Å, where Al had 4 P at 2.39 Å.", "In DD-RSH-CAM some of the charge is in a band at a charge of +1, so that state is left out.", "The defect's own relaxation in DD-RSH-CAM gained 0.01 eV at +2 and 0.01 eV at 0."]}, "run_times": ["HSE06 single point, with a search for lower states, in our DFT code (48 atoms): 149 s on 8 vCPUs (AMD EPYC).", "HSE06 relaxation, with a search for lower states, in our DFT code, 4 runs (48 atoms): 114 to 729 s each on 8 vCPUs (AMD EPYC, Intel Xeon).", "HSE06 band edges of the host in our DFT code, 2 runs (4 atoms): 5 to 11 s each on 16 vCPUs (AMD EPYC, Intel Xeon).", "HSE06 relaxation of the host's own cell in our DFT code (4 atoms): 10 s on 8 vCPUs (Intel Xeon).", "DD-RSH-CAM single point, with a search for lower states, in our DFT code (48 atoms): 164 s on 8 vCPUs (AMD EPYC).", "DD-RSH-CAM relaxation, with a search for lower states, in our DFT code, 4 runs (48 atoms): 182 to 621 s each on 8 vCPUs (AMD EPYC, Intel Xeon).", "DD-RSH-CAM band edges of the host in our DFT code, 2 runs (4 atoms): 12 to 14 s each on 16 vCPUs (Intel Xeon).", "DD-RSH-CAM relaxation of the host's own cell in our DFT code (4 atoms): 28 s on 8 vCPUs (Intel Xeon).", "HSE06 single point of a reference in our DFT code, 2 runs (1 to 2 atoms): 11 to 19 s each on 8 vCPUs (AMD EPYC).", "r²SCAN single point, with a search for lower states, in our DFT code, 2 runs (48 atoms): 35 to 45 s each on 8 vCPUs (AMD EPYC, Intel Xeon).", "r²SCAN single point of a reference in our DFT code, 2 runs (1 to 2 atoms): 3 to 4 s each on 8 vCPUs (AMD EPYC)."]}